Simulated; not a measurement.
{"formula": "Gd5O4(SeO3)2Cl3", "space_group": "C2/m", "property": "relaxed structure and formation energy", "method": {"name": "r²SCAN", "program": "dft", "known_error": "On oxides and halides in our tests, it missed measured formation enthalpies by 0.07 eV per atom and volumes by 1% on average. Its competing phases and elements may have used any of our builds. Put on one zero, their energies agreed within 0.13 meV per atom in nine of ten, but about one magnetic run in fifty ended in another state."}, "notes": ["The hull is built from a list of measured and predicted phases of these elements, in the same method. Most of those were relaxed by a learned potential and then loosely by DFT, which in a few left the potential's cell as it was.", "A label such as Gd1 counts that element's sites, in the structure's order.", "Our list of phases has no other structure of this formula, so none was compared.", "Its gap is called direct or indirect in the zone of the magnetic cell, which is twice as large as the crystal's primitive cell and folds its bands.", "The gap in r²SCAN is typically 20 to 30% too narrow, by our tests.", "r²SCAN can choose the wrong magnetic order, or give one to a crystal that really has none."], "caution": "Some of these results are doubtful; see the notes after them.", "values": {"formation_energy_eV_per_atom": -2.78, "energy_above_hull_meV_per_atom": 0, "cohesive_energy_eV_per_atom": 5.65, "band_gap_eV": 4.04, "gap_is_direct": true, "least_direct_gap_eV": 4.04, "density_g_per_cm3": 6.0, "volume_Å3_per_atom": 16.74, "magnetic_order": "antiferromagnetic", "kind_of_order_is_decided_in_this_method": false, "net_moment_μB_per_formula_unit": 0.0, "dimensions_of_bonding": 3, "is_polar": false, "nearest_neighbours_Å": {"Se–O": 1.66, "Gd–O": 2.23, "Gd–Cl": 2.86}, "neighbours": {"Gd1": "8 O (4 at 2.34 and 4 at 2.50 Å) [GdO₈ cube]", "Gd2": "6 O (2 at 2.27, 2 at 2.30 and 2 at 2.62 Å) and 1 Cl at 2.86 Å [2 more O at 3.25 Å]", "Gd3": "5 O (1 at 2.23, 2 at 2.28 and 2 at 2.42 Å) and 3 Cl (1 at 2.87 and 2 at 3.08 Å)", "Se": "3 O (1 at 1.66 and 2 at 1.74 Å) [SeO₃ trigonal pyramid]", "Cl1": "2 Gd at 2.87 Å (180° apart)", "Cl2": "3 Gd (1 at 2.86 and 2 at 3.08 Å)", "O1": "1 Se at 1.66 Å and 1 Gd at 2.23 Å", "O2": "1 Se at 1.74 Å and 3 Gd (1 at 2.42, 1 at 2.50 and 1 at 2.62 Å)", "O3": "4 Gd at 2.27 to 2.34 Å"}, "shortest_distances_of_other_pairs_Å": {"Gd–Gd": 3.57}, "lowest_mixture_of_other_formulas": [{"formula": "Gd2O(SeO3)2", "space_group": "P4_2/ncm", "share_of_atoms": 0.55, "formation_energy_eV_per_atom": -2.291, "structure_is_from": "OQMD"}, {"formula": "GdOCl", "space_group": "P4/nmm", "share_of_atoms": 0.45, "formation_energy_eV_per_atom": -3.379, "structure_is_from": "the Materials Project"}], "energy_above_that_mixture_meV_per_atom": 0}, "structure": {"cell": {"a": 12.347, "b": 5.493, "c": 9.874, "beta": 89.63}, "sites": [["Gd", "2a", 0, 0, 0], ["Gd", "4i", 0.288, 0, 0.1053], ["Gd", "4i", 0.3995, 0, 0.763], ["Se", "4i", 0.0911, 0, 0.6848], ["Cl", "2d", 0, 0.5, 0.5], ["Cl", "4i", 0.1646, 0, 0.3514], ["O", "4i", 0.2228, 0, 0.7188], ["O", "8j", 0.0548, 0.2364, 0.7938], ["O", "8j", 0.1445, 0.2545, 0.0593]], "relaxed_in": "r²SCAN", "before_relaxation": {"source": "a calculated one from the Open Quantum Materials Database", "space_group": "C2/m", "cell": {"a": 12.231, "b": 5.467, "c": 9.686, "beta": 91.33}, "sites": [["Gd", "2a", 0, 0, 0], ["Gd", "4i", 0.2915, 0, 0.1073], ["Gd", "4i", 0.3943, 0, 0.7597], ["Se", "4i", 0.0815, 0, 0.6768], ["Cl", "2d", 0, 0.5, 0.5], ["Cl", "4i", 0.1701, 0, 0.3579], ["O", "4i", 0.2177, 0, 0.7039], ["O", "8j", 0.0509, 0.2391, 0.7931], ["O", "8j", 0.1465, 0.2546, 0.0612]]}}, "notes_on_the_results": {"notes": ["DFT reaches this structure both by itself and after a learned potential has taken the relaxation's first steps. No distortion of lower symmetry was looked for, except any that an order of spins or orbitals brings, so the crystal may be unstable against one.", "Through its 8 O, Gd1 shares edges with 10 Gd and 2 Se. Through its 1 Cl and 6 O, Gd2 shares edges with 9 Gd, and corners with 2 Se. Through its 3 Cl and 5 O, Gd3 shares edges with 6 Gd, and corners with 3 Gd and 3 Se. Through its 3 O, Se shares an edge with 1 Gd, and corners with 5 Gd.", "The formation energy is relative to ferromagnetic hcp Gd, trigonal Se, Cl₂ molecules and O₂ molecules.", "The relaxed crystal is itself among the listed phases, one built by analogy with a form of Tb₅Se₂Cl₃O₁₀.", "The magnetic order is undecided, since the lowest states are too close to rank with confidence."]}, "run_times": {"relaxation_and_ground_state": ["The learned potential PET-OMat, first guess at the structure, which DFT may not use (20 atoms): 11 s on 4 vCPUs (AMD EPYC).", "r²SCAN single point, 13 runs (20 atoms, spin-polarised): from 26 s to 40 s (both of those: 30 k-points, light settings) on 4 vCPUs (Intel Xeon), summing to 7.3 min.", "r²SCAN single point, 27 runs (spin-polarised): from 8 s (40 atoms, 15 k-points, light settings) to 38 s (20 atoms, 108 k-points) on 16 vCPUs, summing to 8.5 min.", "r²SCAN relaxation, 2 runs (20 atoms, spin-polarised): 19 s (30 k-points, 7 steps) and 25 s (24 k-points, 6 steps) on 16 vCPUs (Intel Xeon).", "r²SCAN single point with band energies, 2 runs (40 atoms, 60 k-points, spin-polarised): 40 s (bands at 14 k-points) and 52 s (bands at 34 k-points) on 16 vCPUs (Intel Xeon).", "Together these used 3.4 vCPU-hours."]}}